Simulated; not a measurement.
{"formula": "Li5Co3O8", "space_group": "P1", "property": "magnetic ground state among collinear orders", "method": {"name": "r²SCAN+U (U = 2.3 eV on Co)", "program": "dft", "known_error": "On oxides and halides with a U in our tests, it told rightly whether a magnet has a net moment or is an antiferromagnet in 158 of 184, missed measured ordered moments by 0.3 μB on average, and gave an order to 10 of 11 that really have none. Its competing phases and elements may have used any of our builds. Put on one zero, their energies agreed within 0.13 meV per atom in nine of ten, but about one magnetic run in fifty ended in another state."}, "notes": ["The moments are spins alone, and a site's is that within a sphere whose radius is about 0.4 of its atom's shortest bond.", "A label such as Co1 counts that element's sites, in the structure's order.", "The crystal's structure is within 0.1 Å of space group P-1.", "In our tests on oxides, the gap in r²SCAN with a U missed measured ones by 0.5 eV on average, and was about as often too wide as too narrow.", "With a U, an order of the d orbitals can distort a crystal far more than it really does."], "caution": "Some of these results are doubtful; see the notes after them.", "structure": {"cell": {"a": 4.852, "b": 4.936, "c": 5.618, "alpha": 73.03, "beta": 89.75, "gamma": 80.9}, "sites": [["Li", "1a", 0, 0, 0], ["Li", "1a", 0.009, 0.9885, 0.5148], ["Li", "1a", 0.2544, 0.4914, 0.8805], ["Li", "1a", 0.4884, 0.9967, 0.765], ["Li", "1a", 0.5001, 0.9996, 0.2501], ["Co", "1a", 0.2495, 0.4974, 0.3845], ["Co", "1a", 0.7488, 0.4953, 0.6343], ["Co", "1a", 0.7536, 0.4972, 0.1272], ["O", "1a", 0.1039, 0.2785, 0.204], ["O", "1a", 0.116, 0.2716, 0.672], ["O", "1a", 0.3839, 0.7176, 0.5582], ["O", "1a", 0.3888, 0.7152, 0.0911], ["O", "1a", 0.6188, 0.2792, 0.4336], ["O", "1a", 0.6428, 0.2661, 0.9433], ["O", "1a", 0.8511, 0.7202, 0.8315], ["O", "1a", 0.8853, 0.7175, 0.3268]], "relaxed_in": "r²SCAN+U (U = 2.3 eV on Co)", "starting_structure": "a calculated one from the Alexandria database"}, "values": {"magnetic_order": "antiferromagnetic", "kind_of_order_is_decided_in_this_method": true, "net_moment_μB_per_formula_unit": 0.0, "site_moments_μB": {"Co1": [0.94, -0.94], "Co3": [0.91, -0.91], "O3": [0.03, -0.03], "O1": [0.03, -0.03], "O5": [0.04, -0.04], "O6": [0.07, -0.07], "O7": [0.06, -0.06]}, "list_of_orders": [{"order": "the ground state's order (spins opposed in all of the Co1–Co3 pairs at 2.81 Å, all at 2.83 Å, none at 4.81 Å and all at 4.93 Å)", "energy_meV_per_magnetic_atom": -1.6}, {"order": "spins opposed in none of the Co1–Co3 pairs at 2.81 Å, all at 2.83 Å, all at 4.81 Å and none at 4.93 Å", "energy_meV_per_magnetic_atom": -1.6}, {"order": "spins opposed in all of the Co1–Co3 pairs at 2.81 Å, all at 2.83 Å, none at 4.81 Å and none at 4.93 Å", "energy_meV_per_magnetic_atom": -1.6}, {"order": "spins opposed in all of the Co1–Co3 pairs at 2.81 Å, all at 2.83 Å, all at 4.81 Å and all at 4.93 Å", "energy_meV_per_magnetic_atom": -1.4}, {"order": "parallel spins", "energy_meV_per_magnetic_atom": 0}]}, "ground_state": {"method": "r²SCAN+U", "program": "dft", "energy_above_hull_meV_per_atom": 7}, "notes_on_the_results": {"notes": ["By their coarse meshes of k-points, the list's energies can be several meV off.", "The crystal's relaxation began in space group P-1 with 16 atoms in the primitive cell, and didn't keep that symmetry.", "Spins are opposed in all of the Co1–Co3 pairs at 2.81 Å and in all at 2.84 Å. The spins form (001) layers 1.4 to 4.0 Å apart, two up and two down.", "This is the lowest state found from 22 collinear starts. The list's distances and energies, per magnetic atom, are from rougher runs with fewer k-points, on the structure relaxed from parallel spins. With the two compared states relaxed and with the full k-points, this state lies 1.7 meV per magnetic atom below parallel spins. The list leaves out further states, from −1.3 up. The atoms that count as magnetic here are 2/3 of the Co.", "The electrons with a U may settle in several states, and this is the lowest that a search found in this cell. The orbitals with a U have less symmetry than the starting structure, and the atoms were free to follow. A run that starts from free atoms' orbitals, with high parallel spins, ends instead in a metal with moments of 2.7 μB. That lies 174 meV per atom above the lowest state that a search of the orbitals finds, with both on a starting guess that a learned potential had relaxed and DFT hadn't."]}}